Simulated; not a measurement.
{"formula": "SrMgGa2", "space_group": "Pnma", "property": "plasma frequency and Fermi velocity", "method": {"name": "r²SCAN", "program": "The DFT code and BoltzTraP2 26.3.1", "known_error": "In our tests on 28 metals, its plasma frequencies missed the measured ones by 13% in the median and were mostly too high, most of all in the magnets Fe and FeSn, at 1.7 and 2.6 times the measured."}, "notes": ["BoltzTraP2 interpolated the bands from 1632 irreducible k-points. The sums over the Fermi surface are at 300 K, without spin–orbit coupling. The plasma frequency is Drude's, unscreened. All electrons are taken to have one mean free path λ, which isn't calculated. Correlations that make electrons heavier are left out."], "values": {"plasma_frequency_eV": 3.07, "rms_fermi_velocity_1e5_m_per_s": 4.77, "resistivity_times_mean_free_path_1e-16_ohm_m2": 26.2, "lowest_plasma_frequency_eV": 2.31, "highest_plasma_frequency_eV": 3.75, "resistivity_times_mean_free_path_along_best_axis_1e-16_ohm_m2": 17.8, "resistivity_times_mean_free_path_along_worst_axis_1e-16_ohm_m2": 43.1}, "structure": {"cell": {"a": 8.33, "b": 4.277, "c": 11.207}, "sites": [["Sr", "4c", 0.1304, 0.25, 0.132], ["Mg", "4c", 0.5018, 0.25, 0.8893], ["Ga", "4c", 0.178, 0.25, 0.8258], ["Ga", "4c", 0.2293, 0.25, 0.4243]], "relaxed_in": "r²SCAN", "starting_structure": "a calculated one from the Alexandria database"}, "ground_state": {"method": "r²SCAN", "program": "dft", "energy_above_hull_meV_per_atom": 30, "magnetic_order": "none"}, "notes_on_the_results": {"notes": ["The plasma frequency is 3.75 eV along b, 2.98 along c and 2.31 along a, with a root mean square of 3.07. On their own k-mesh, these sums have 0.39 states per eV and atom at the Fermi level.", "The resistivity times λ is 17.8 × 10⁻¹⁶ Ω m² along b, 28.7 along c and 43.1 along a, with a harmonic mean of 26.2."]}, "run_times": {"this_property": ["r²SCAN single point with band energies, 9 runs (16 atoms, 120 k-points): from 6 s (bands at 46 k-points) to 61 s (bands at 1,632 k-points) on 16 vCPUs, summing to 4.1 min.", "BoltzTraP2, band interpolation and Boltzmann transport, 5 runs (16 atoms): from 3 s (9 bands, 46 irreducible k-points) to 18 s (10 bands, 1,632 irreducible k-points) on 4 vCPUs (AMD EPYC), summing to 34 s.", "Together these used 68 vCPU-minutes."]}}